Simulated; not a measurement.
{"material": "amorphous Si₀.₆Hf₀.₄O₂ on GaN", "family": "amorphous insulators on GaN and silicon carbide", "design": {"channel": "GaN", "host": "Si", "guest": "Hf", "share": 0.4, "nitrogen": 0}, "what": "one periodic stack of amorphous Si₀.₆Hf₀.₄O₂ and GaN(0001), with two interfaces", "formula": "Ga120Hf15H18N120O85Si23", "method": "Quenched from the melt with the learned potential PET-MAD, and partly relaxed in r²SCAN with the channel's inner planes held. The barriers use this stack's line-up, HSE06 edges for the channel, and dielectric-dependent PBE0 edges for the vibrating glass. The channel is two mirrored halves, whose backs are capped with hydrogen and face each other across a gap.", "check_against_measurements": {"summary": "Barriers for holes were compared with 18 photoemission values from three groups, mostly of simple oxides on GaN. A change of insulator within one group's values was 0.63 eV off, against 1.03 eV for predicting no change, but among the metal oxides alone it was hardly better than predicting no change. Barriers for electrons failed the same check (1.6 eV off, no better than no change), and oxynitrides, the interface's own dipole and the other properties are unchecked.", "properties": {"barrier for holes": {"bar": "missed, with an error in a change of 0.63 eV, where 0.5 was allowed and predicting no change gives 1.03", "least_change_taken_as_resolved": "0.65 eV"}}, "failed": {"barrier for electrons": "an error in a change of 1.63 eV, against a bar of 0.50 and 1.60 for predicting no change"}}, "known_limit": "Against 12 measured cases on GaN and SiC, ten of this method's conduction edges were within about 0.8 eV, as often high as low. MgO's was about 3 eV too low, and that of an oxide of Al and Ti 1.5 eV too high. So a change in the barrier for electrons between insulators was no better than predicting none.", "caveats": ["By our own rule, a cell is partly crystallised if its cations' strongest Bragg peak is over half a perfect crystal's. Glassy ones have 0.15 to 0.4 of it, and some lie between.", "The hybrid's gaps of these glasses can miss those of real films by about 2 eV either way. Silica's is 9.9 eV against a measured 8.9 (Afanas'ev and Stesmans, 2000), and MgO's barriers on GaN are 2.3 eV for holes and 0.1 for electrons, against a measured 1.2 and 2.8 (Supardan and colleagues, 2019)."], "against_photoemission": "This very pair wasn't compared. In the check's SiO₂ on GaN, the barrier for holes is within 0.1 eV of the median of 2 series of measurements (whose values span 1.2 eV). This design may miss by another amount.", "quench_ps": 13.8, "partly_crystallised": false, "strongest_bragg_peak_of_the_cations": 0.256, "barriers_ev": {"electrons": 2.93, "holes": 1.897}, "r2scan_gap_at_one_k_point_ev": 2.366, "largest_force_left_ev_angstrom": 0.072, "structure_from_learned_potential": {"lattice_angstrom": [[9.567, 5.524, 0.0], [-9.567, 5.524, 0.0], [0.0, 0.0, 46.535]], "sites_fractional": [["Ga", 0.9997, 0.5055, 0.6005], ["Ga", 0.1716, 0.8371, 0.6027], ["Ga", 0.0031, 0.0034, 0.6045], ["Ga", 0.1662, 0.3364, 0.603], ["Ga", 0.3352, 0.6669, 0.6038], ["Ga", 0.3321, 0.1695, 0.6031], ["Ga", 0.4968, 0.4979, 0.6035], ["Ga", 0.666, 0.8405, 0.6027], ["Ga", 0.5009, 0.0053, 0.6009], ["Ga", 0.6592, 0.3359, 0.6044], ["Ga", 0.8344, 0.6723, 0.6027], ["Ga", 0.8347, 0.1739, 0.6004], ["N", 0.1712, 0.6702, 0.5889], ["N", 0.3361, 0.0063, 0.5884], ["N", 0.1647, 0.1693, 0.5898], ["N", 0.3318, 0.4993, 0.5889], ["N", 0.5002, 0.8365, 0.5894], ["N", 0.4959, 0.3348, 0.5881], ["N", 0.6623, 0.6705, 0.5905], ["N", 0.8349, 0.0029, 0.5899], ["N", 0.6674, 0.1729, 0.5886], ["N", 0.8283, 0.5026, 0.5896], ["N", 0.0043, 0.8383, 0.5895], ["N", 0.0019, 0.3363, 0.5883], ["Ga", 0.1681, 0.6676, 0.5471], ["Ga", 0.3336, 0.0012, 0.5468], ["Ga", 0.1666, 0.1671, 0.5475], ["Ga", 0.3332, 0.4995, 0.5473], ["Ga", 0.4997, 0.8331, 0.5471], ["Ga", 0.4994, 0.3333, 0.547], ["Ga", 0.6654, 0.6665, 0.5476], ["Ga", 0.834, 1.0, 0.5473], ["Ga", 0.6665, 0.1682, 0.5469], ["Ga", 0.8316, 0.4997, 0.5474], ["Ga", 0.001, 0.8343, 0.5474], ["Ga", 0.0011, 0.3337, 0.5465], ["N", 0.0, 0.5, 0.5334], ["N", 0.1667, 0.8333, 0.5334], ["N", 0.0, 0.0, 0.5334], ["N", 0.1667, 0.3333, 0.5334], ["N", 0.3333, 0.6667, 0.5334], ["N", 0.3333, 0.1667, 0.5334], ["N", 0.5, 0.5, 0.5334], ["N", 0.6667, 0.8333, 0.5334], ["N", 0.5, 0.0, 0.5334], ["N", 0.6667, 0.3333, 0.5334], ["N", 0.8333, 0.6667, 0.5334], ["N", 0.8333, 0.1667, 0.5334], ["Ga", 0.0, 0.5, 0.4913], ["Ga", 0.1667, 0.8333, 0.4913], ["Ga", 0.0, 0.0, 0.4913], ["Ga", 0.1667, 0.3333, 0.4913], ["Ga", 0.3333, 0.6667, 0.4913], ["Ga", 0.3333, 0.1667, 0.4913], ["Ga", 0.5, 0.5, 0.4913], ["Ga", 0.6667, 0.8333, 0.4913], ["Ga", 0.5, 0.0, 0.4913], ["Ga", 0.6667, 0.3333, 0.4913], ["Ga", 0.8333, 0.6667, 0.4913], ["Ga", 0.8333, 0.1667, 0.4913], ["N", 0.1667, 0.6667, 0.4776], ["N", 0.3333, 1.0, 0.4776], ["N", 0.1667, 0.1667, 0.4776], ["N", 0.3333, 0.5, 0.4776], ["N", 0.5, 0.8333, 0.4776], ["N", 0.5, 0.3333, 0.4776], ["N", 0.6667, 0.6667, 0.4776], ["N", 0.8333, 1.0, 0.4776], ["N", 0.6667, 0.1667, 0.4776], ["N", 0.8333, 0.5, 0.4776], ["N", 0.0, 0.8333, 0.4776], ["N", 1.0, 0.3333, 0.4776], ["Ga", 0.1667, 0.6667, 0.4355], ["Ga", 0.3333, 1.0, 0.4355], ["Ga", 0.1667, 0.1667, 0.4355], ["Ga", 0.3333, 0.5, 0.4355], ["Ga", 0.5, 0.8333, 0.4355], ["Ga", 0.5, 0.3333, 0.4355], ["Ga", 0.6667, 0.6667, 0.4355], ["Ga", 0.8333, 1.0, 0.4355], ["Ga", 0.6667, 0.1667, 0.4355], ["Ga", 0.8333, 0.5, 0.4355], ["Ga", 0.0, 0.8333, 0.4355], ["Ga", 1.0, 0.3333, 0.4355], ["N", 0.0, 0.5, 0.4217], ["N", 0.1667, 0.8333, 0.4217], ["N", 0.0, 0.0, 0.4217], ["N", 0.1667, 0.3333, 0.4217], ["N", 0.3333, 0.6667, 0.4217], ["N", 0.3333, 0.1667, 0.4217], ["N", 0.5, 0.5, 0.4217], ["N", 0.6667, 0.8333, 0.4217], ["N", 0.5, 0.0, 0.4217], ["N", 0.6667, 0.3333, 0.4217], ["N", 0.8333, 0.6667, 0.4217], ["N", 0.8333, 0.1667, 0.4217], ["Ga", 0.0, 0.5, 0.3797], ["Ga", 0.1667, 0.8333, 0.3797], ["Ga", 0.0, 0.0, 0.3797], ["Ga", 0.1667, 0.3333, 0.3797], ["Ga", 0.3333, 0.6667, 0.3797], ["Ga", 0.3333, 0.1667, 0.3797], ["Ga", 0.5, 0.5, 0.3797], ["Ga", 0.6667, 0.8333, 0.3797], ["Ga", 0.5, 0.0, 0.3797], ["Ga", 0.6667, 0.3333, 0.3797], ["Ga", 0.8333, 0.6667, 0.3797], ["Ga", 0.8333, 0.1667, 0.3797], ["N", 0.1667, 0.6667, 0.3659], ["N", 0.3333, 1.0, 0.3659], ["N", 0.1667, 0.1667, 0.3659], ["N", 0.3333, 0.5, 0.3659], ["N", 0.5, 0.8333, 0.3659], ["N", 0.5, 0.3333, 0.3659], ["N", 0.6667, 0.6667, 0.3659], ["N", 0.8333, 1.0, 0.3659], ["N", 0.6667, 0.1667, 0.3659], ["N", 0.8333, 0.5, 0.3659], ["N", 0.0, 0.8333, 0.3659], ["N", 1.0, 0.3333, 0.3659], ["H", 0.3333, 1.0, 0.344], ["H", 0.1667, 0.1667, 0.344], ["H", 0.3333, 0.5, 0.344], ["H", 0.5, 0.8333, 0.344], ["H", 0.6667, 0.6667, 0.344], ["H", 0.6667, 0.1667, 0.344], ["H", 0.8333, 0.5, 0.344], ["H", 0.0, 0.8333, 0.344], ["H", 1.0, 0.3333, 0.344], ["Ga", 0.9952, 0.4969, 0.0034], ["Ga", 0.1668, 0.8318, 0.9984], ["Ga", 0.0024, 0.0017, 0.9993], ["Ga", 0.1651, 0.331, 0.0007], ["Ga", 0.3377, 0.6653, 0.0004], ["Ga", 0.3322, 0.1629, 0.9989], ["Ga", 0.4954, 0.492, 0.0023], ["Ga", 0.667, 0.8281, 0.9994], ["Ga", 0.4977, 0.9972, 0.9985], ["Ga", 0.6636, 0.3291, 0.0012], ["Ga", 0.8314, 0.6644, 0.0027], ["Ga", 0.834, 0.1636, 0.9979], ["N", 0.1681, 0.6639, 0.0134], ["N", 0.332, 0.995, 0.0135], ["N", 0.1694, 0.1658, 0.0144], ["N", 0.3314, 0.498, 0.0142], ["N", 0.5032, 0.8327, 0.0129], ["N", 0.4983, 0.3279, 0.0147], ["N", 0.6651, 0.6641, 0.0144], ["N", 0.8303, 0.9944, 0.0131], ["N", 0.6662, 0.1622, 0.0126], ["N", 0.829, 0.4983, 0.0155], ["N", 0.9994, 0.8317, 0.0127], ["N", 0.996, 0.3307, 0.0144], ["Ga", 0.1676, 0.6672, 0.0556], ["Ga", 0.3334, 0.9996, 0.0552], ["Ga", 0.1677, 0.1666, 0.0557], ["Ga", 0.3324, 0.4996, 0.056], ["Ga", 0.5009, 0.8339, 0.0554], ["Ga", 0.4994, 0.3318, 0.0561], ["Ga", 0.6665, 0.667, 0.0563], ["Ga", 0.8331, 0.9995, 0.0551], ["Ga", 0.6671, 0.1655, 0.055], ["Ga", 0.8324, 0.4995, 0.0569], ["Ga", 0.001, 0.8342, 0.0554], ["Ga", 0.9992, 0.3321, 0.0559], ["N", 0.0, 0.5, 0.0696], ["N", 0.1667, 0.8333, 0.0696], ["N", 0.0, 0.0, 0.0696], ["N", 0.1667, 0.3333, 0.0696], ["N", 0.3333, 0.6667, 0.0696], ["N", 0.3333, 0.1667, 0.0696], ["N", 0.5, 0.5, 0.0696], ["N", 0.6667, 0.8333, 0.0696], ["N", 0.5, 0.0, 0.0696], ["N", 0.6667, 0.3333, 0.0696], ["N", 0.8333, 0.6667, 0.0696], ["N", 0.8333, 0.1667, 0.0696], ["Ga", 0.0, 0.5, 0.1116], ["Ga", 0.1667, 0.8333, 0.1116], ["Ga", 0.0, 0.0, 0.1116], ["Ga", 0.1667, 0.3333, 0.1116], ["Ga", 0.3333, 0.6667, 0.1116], ["Ga", 0.3333, 0.1667, 0.1116], ["Ga", 0.5, 0.5, 0.1116], ["Ga", 0.6667, 0.8333, 0.1116], ["Ga", 0.5, 0.0, 0.1116], ["Ga", 0.6667, 0.3333, 0.1116], ["Ga", 0.8333, 0.6667, 0.1116], ["Ga", 0.8333, 0.1667, 0.1116], ["N", 0.1667, 0.6667, 0.1254], ["N", 0.3333, 1.0, 0.1254], ["N", 0.1667, 0.1667, 0.1254], ["N", 0.3333, 0.5, 0.1254], ["N", 0.5, 0.8333, 0.1254], ["N", 0.5, 0.3333, 0.1254], ["N", 0.6667, 0.6667, 0.1254], ["N", 0.8333, 1.0, 0.1254], ["N", 0.6667, 0.1667, 0.1254], ["N", 0.8333, 0.5, 0.1254], ["N", 0.0, 0.8333, 0.1254], ["N", 1.0, 0.3333, 0.1254], ["Ga", 0.1667, 0.6667, 0.1674], ["Ga", 0.3333, 1.0, 0.1674], ["Ga", 0.1667, 0.1667, 0.1674], ["Ga", 0.3333, 0.5, 0.1674], ["Ga", 0.5, 0.8333, 0.1674], ["Ga", 0.5, 0.3333, 0.1674], ["Ga", 0.6667, 0.6667, 0.1674], ["Ga", 0.8333, 1.0, 0.1674], ["Ga", 0.6667, 0.1667, 0.1674], ["Ga", 0.8333, 0.5, 0.1674], ["Ga", 0.0, 0.8333, 0.1674], ["Ga", 1.0, 0.3333, 0.1674], ["N", 0.0, 0.5, 0.1812], ["N", 0.1667, 0.8333, 0.1812], ["N", 0.0, 0.0, 0.1812], ["N", 0.1667, 0.3333, 0.1812], ["N", 0.3333, 0.6667, 0.1812], ["N", 0.3333, 0.1667, 0.1812], ["N", 0.5, 0.5, 0.1812], ["N", 0.6667, 0.8333, 0.1812], ["N", 0.5, 0.0, 0.1812], ["N", 0.6667, 0.3333, 0.1812], ["N", 0.8333, 0.6667, 0.1812], ["N", 0.8333, 0.1667, 0.1812], ["Ga", 0.0, 0.5, 0.2232], ["Ga", 0.1667, 0.8333, 0.2232], ["Ga", 0.0, 0.0, 0.2232], ["Ga", 0.1667, 0.3333, 0.2232], ["Ga", 0.3333, 0.6667, 0.2232], ["Ga", 0.3333, 0.1667, 0.2232], ["Ga", 0.5, 0.5, 0.2232], ["Ga", 0.6667, 0.8333, 0.2232], ["Ga", 0.5, 0.0, 0.2232], ["Ga", 0.6667, 0.3333, 0.2232], ["Ga", 0.8333, 0.6667, 0.2232], ["Ga", 0.8333, 0.1667, 0.2232], ["N", 0.1667, 0.6667, 0.237], ["N", 0.3333, 1.0, 0.237], ["N", 0.1667, 0.1667, 0.237], ["N", 0.3333, 0.5, 0.237], ["N", 0.5, 0.8333, 0.237], ["N", 0.5, 0.3333, 0.237], ["N", 0.6667, 0.6667, 0.237], ["N", 0.8333, 1.0, 0.237], ["N", 0.6667, 0.1667, 0.237], ["N", 0.8333, 0.5, 0.237], ["N", 0.0, 0.8333, 0.237], ["N", 1.0, 0.3333, 0.237], ["H", 0.3333, 1.0, 0.2589], ["H", 0.1667, 0.1667, 0.2589], ["H", 0.3333, 0.5, 0.2589], ["H", 0.5, 0.8333, 0.2589], ["H", 0.6667, 0.6667, 0.2589], ["H", 0.6667, 0.1667, 0.2589], ["H", 0.8333, 0.5, 0.2589], ["H", 0.0, 0.8333, 0.2589], ["H", 1.0, 0.3333, 0.2589], ["O", 0.5572, 0.2863, 0.9092], ["Si", 0.7341, 0.1302, 0.8852], ["O", 0.1697, 0.3813, 0.8751], ["Si", 0.4347, 0.5574, 0.7467], ["O", 0.677, 0.2053, 0.8635], ["O", 0.391, 0.6135, 0.7165], ["O", 0.3116, 0.8422, 0.856], ["O", 0.8693, 0.3947, 0.6936], ["O", 0.5066, 0.4992, 0.9635], ["O", 0.3059, 0.408, 0.7564], ["Si", 0.0622, 0.8698, 0.7112], ["O", 0.0164, 0.0335, 0.9612], ["O", 0.7902, 0.7542, 0.8746], ["O", 0.7197, 0.6894, 0.6956], ["O", 0.7864, 0.623, 0.9592], ["O", 0.1596, 0.3431, 0.6454], ["Si", 0.9326, 0.7163, 0.7938], ["O", 0.3194, 0.1679, 0.6432], ["O", 0.3339, 0.3143, 0.6829], ["O", 0.2731, 0.7676, 0.8014], ["O", 0.4879, 0.194, 0.7902], ["Hf", 0.9746, 0.9836, 0.7777], ["Si", 0.0162, 0.1726, 0.9493], ["O", 0.6458, 0.7767, 0.9567], ["Si", 0.6361, 0.6239, 0.948], ["O", 0.7183, 0.3548, 0.818], ["Si", 0.8209, 0.4923, 0.9497], ["Hf", 0.4673, 0.5737, 0.8143], ["Si", 0.2551, 0.8534, 0.887], ["Hf", 0.4543, 0.1166, 0.9307], ["O", 0.6081, 0.2029, 0.7402], ["O", 0.2788, 0.426, 0.822], ["Si", 0.6289, 0.6793, 0.8848], ["O", 0.867, 0.1583, 0.9597], ["Hf", 0.1991, 0.8194, 0.7691], ["O", 0.0016, 0.2836, 0.8326], ["Hf", 0.1411, 0.1333, 0.6773], ["O", 0.4483, 0.7259, 0.8329], ["O", 0.6969, 0.908, 0.6479], ["O", 0.697, 0.3486, 0.9619], ["O", 0.5583, 0.4622, 0.803], ["O", 0.0828, 0.8663, 0.7966], ["Si", 0.469, 0.3057, 0.6616], ["Si", 0.9435, 0.1191, 0.8427], ["O", 0.7651, 0.494, 0.728], ["O", 0.6088, 0.0295, 0.9072], ["O", 0.2978, 0.2604, 0.8953], ["O", 0.4697, 0.2679, 0.8429], ["Hf", 0.333, 0.492, 0.6669], ["O", 0.0155, 0.7078, 0.7063], ["O", 0.168, 0.1515, 0.7784], ["O", 0.2203, 0.8568, 0.6401], ["O", 0.9931, 0.3514, 0.7362], ["O", 0.3647, 0.157, 0.9613], ["Hf", 0.4877, 0.361, 0.8795], ["Hf", 0.1751, 0.6578, 0.9417], ["O", 0.5956, 0.4146, 0.6884], ["Hf", 0.6588, 0.2674, 0.7014], ["O", 0.9035, 0.6555, 0.8262], ["O", 0.3809, 0.2198, 0.7421], ["O", 0.344, 0.811, 0.6941], ["Hf", 0.8974, 0.6597, 0.8674], ["Si", 0.2556, 0.2447, 0.752], ["O", 0.5275, 0.006, 0.6414], ["O", 0.5569, 0.5324, 0.7356], ["O", 0.7083, 0.4702, 0.8664], ["Si", 0.3043, 0.7285, 0.8327], ["O", 0.1429, 0.3194, 0.9623], ["Si", 0.9346, 0.4254, 0.8998], ["O", 0.1732, 0.525, 0.6883], ["Hf", 0.5148, 0.8458, 0.9302], ["Hf", 0.3499, 0.9608, 0.6697], ["O", 0.4729, 0.6519, 0.7747], ["Si", 0.4621, 0.1469, 0.7571], ["Si", 0.555, 0.3213, 0.8126], ["O", 0.9129, 0.0236, 0.8148], ["O", 0.6245, 0.5874, 0.914], ["O", 0.2008, 0.9861, 0.6921], ["O", 0.3168, 0.0057, 0.9006], ["O", 0.4674, 0.1672, 0.6824], ["O", 0.35, 0.6836, 0.9597], ["O", 0.085, 0.7601, 0.8872], ["O", 0.1488, 0.2086, 0.724], ["O", 0.0661, 0.1183, 0.8623], ["O", 0.0044, 0.0172, 0.6448], ["Si", 0.2732, 0.6619, 0.7096], ["O", 0.6033, 0.3115, 0.6417], ["O", 0.8331, 0.77, 0.781], ["Si", 0.1537, 0.4168, 0.8419], ["O", 0.8205, 0.1824, 0.6412], ["O", 0.5066, 0.9905, 0.9583], ["O", 0.5722, 0.7755, 0.8974], ["O", 0.0861, 0.9075, 0.7445], ["O", 0.0872, 0.5078, 0.9123], ["O", 0.8505, 0.2605, 0.9047], ["Si", 0.1447, 0.2323, 0.888], ["Si", 0.9952, 0.2101, 0.7272], ["O", 0.9155, 0.4538, 0.8654], ["O", 0.9775, 0.6292, 0.7706], ["O", 0.8531, 0.5035, 0.9154], ["O", 0.1626, 0.8094, 0.9597], ["O", 0.3703, 0.98, 0.7551], ["O", 0.5238, 0.5578, 0.8627], ["O", 0.9678, 0.934, 0.6976], ["O", 0.4712, 0.4539, 0.6431], ["O", 0.6742, 0.0959, 0.6879], ["O", 0.9103, 0.0767, 0.748], ["Hf", 0.9629, 0.5295, 0.7305], ["O", 0.9725, 0.5287, 0.9639], ["Si", 0.6804, 0.0477, 0.6559], ["Si", 0.752, 0.3624, 0.8516], ["Si", 0.6659, 0.5432, 0.7118], ["O", 0.3197, 0.7836, 0.9113], ["O", 0.1875, 0.6608, 0.7381], ["O", 0.3762, 0.6446, 0.641], ["O", 0.8333, 0.715, 0.6402], ["Hf", 0.8222, 0.8373, 0.6667], ["O", 0.9834, 0.1924, 0.6908], ["Hf", 0.9872, 0.3625, 0.6666], ["O", 0.0393, 0.1783, 0.915], ["O", 0.9961, 0.4906, 0.6387], ["O", 0.1717, 0.5724, 0.8408], ["O", 0.8087, 0.0677, 0.8648]]}, "structure_after_r2scan": {"lattice_angstrom": [[9.567, 5.524, 0.0], [-9.567, 5.524, 0.0], [0.0, 0.0, 46.535]], "sites_fractional": [["Ga", 0.9993, 0.5042, 0.601], ["Ga", 0.1715, 0.8361, 0.6029], ["Ga", 0.0026, 0.0026, 0.6046], ["Ga", 0.1655, 0.3356, 0.6034], ["Ga", 0.3356, 0.6662, 0.604], ["Ga", 0.3318, 0.1688, 0.6031], ["Ga", 0.4967, 0.4968, 0.6036], ["Ga", 0.6654, 0.8391, 0.6029], ["Ga", 0.5005, 0.0045, 0.601], ["Ga", 0.6586, 0.3345, 0.6046], ["Ga", 0.834, 0.6713, 0.6029], ["Ga", 0.8343, 0.1732, 0.6008], ["N", 0.1709, 0.669, 0.5891], ["N", 0.3359, 0.0056, 0.5885], ["N", 0.1645, 0.1689, 0.5898], ["N", 0.3315, 0.4983, 0.5891], ["N", 0.4999, 0.8359, 0.5894], ["N", 0.4958, 0.3339, 0.5881], ["N", 0.6621, 0.6695, 0.5905], ["N", 0.8343, 0.0024, 0.59], ["N", 0.6672, 0.1722, 0.5887], ["N", 0.8281, 0.5016, 0.5898], ["N", 0.0042, 0.8376, 0.5896], ["N", 0.0015, 0.3353, 0.5884], ["Ga", 0.168, 0.6674, 0.5473], ["Ga", 0.3336, 0.0012, 0.5469], ["Ga", 0.1666, 0.1672, 0.5477], ["Ga", 0.3331, 0.4993, 0.5474], ["Ga", 0.4997, 0.8331, 0.5472], ["Ga", 0.4994, 0.3333, 0.5471], ["Ga", 0.6653, 0.6665, 0.5477], ["Ga", 0.834, 0.0, 0.5474], ["Ga", 0.6666, 0.1682, 0.547], ["Ga", 0.8316, 0.4997, 0.5476], ["Ga", 0.0011, 0.8343, 0.5476], ["Ga", 0.0011, 0.3336, 0.5468], ["N", 0.0, 0.5, 0.5334], ["N", 0.1667, 0.8333, 0.5334], ["N", 0.0, 0.0, 0.5334], ["N", 0.1667, 0.3333, 0.5334], ["N", 0.3333, 0.6667, 0.5334], ["N", 0.3333, 0.1667, 0.5334], ["N", 0.5, 0.5, 0.5334], ["N", 0.6667, 0.8333, 0.5334], ["N", 0.5, 0.0, 0.5334], ["N", 0.6667, 0.3333, 0.5334], ["N", 0.8333, 0.6667, 0.5334], ["N", 0.8333, 0.1667, 0.5334], ["Ga", 0.0, 0.5, 0.4913], ["Ga", 0.1667, 0.8333, 0.4913], ["Ga", 0.0, 0.0, 0.4913], ["Ga", 0.1667, 0.3333, 0.4913], ["Ga", 0.3333, 0.6667, 0.4913], ["Ga", 0.3333, 0.1667, 0.4913], ["Ga", 0.5, 0.5, 0.4913], ["Ga", 0.6667, 0.8333, 0.4913], ["Ga", 0.5, 0.0, 0.4913], ["Ga", 0.6667, 0.3333, 0.4913], ["Ga", 0.8333, 0.6667, 0.4913], ["Ga", 0.8333, 0.1667, 0.4913], ["N", 0.1667, 0.6667, 0.4776], ["N", 0.3333, 1.0, 0.4776], ["N", 0.1667, 0.1667, 0.4776], ["N", 0.3333, 0.5, 0.4776], ["N", 0.5, 0.8333, 0.4776], ["N", 0.5, 0.3333, 0.4776], ["N", 0.6667, 0.6667, 0.4776], ["N", 0.8333, 1.0, 0.4776], ["N", 0.6667, 0.1667, 0.4776], ["N", 0.8333, 0.5, 0.4776], ["N", 0.0, 0.8333, 0.4776], ["N", 1.0, 0.3333, 0.4776], ["Ga", 0.1667, 0.6667, 0.4355], ["Ga", 0.3333, 1.0, 0.4355], ["Ga", 0.1667, 0.1667, 0.4355], ["Ga", 0.3333, 0.5, 0.4355], ["Ga", 0.5, 0.8333, 0.4355], ["Ga", 0.5, 0.3333, 0.4355], ["Ga", 0.6667, 0.6667, 0.4355], ["Ga", 0.8333, 1.0, 0.4355], ["Ga", 0.6667, 0.1667, 0.4355], ["Ga", 0.8333, 0.5, 0.4355], ["Ga", 0.0, 0.8333, 0.4355], ["Ga", 1.0, 0.3333, 0.4355], ["N", 0.0, 0.5, 0.4217], ["N", 0.1667, 0.8333, 0.4217], ["N", 0.0, 0.0, 0.4217], ["N", 0.1667, 0.3333, 0.4217], ["N", 0.3333, 0.6667, 0.4217], ["N", 0.3333, 0.1667, 0.4217], ["N", 0.5, 0.5, 0.4217], ["N", 0.6667, 0.8333, 0.4217], ["N", 0.5, 0.0, 0.4217], ["N", 0.6667, 0.3333, 0.4217], ["N", 0.8333, 0.6667, 0.4217], ["N", 0.8333, 0.1667, 0.4217], ["Ga", 0.0, 0.5, 0.3797], ["Ga", 0.1667, 0.8333, 0.3797], ["Ga", 0.0, 0.0, 0.3797], ["Ga", 0.1667, 0.3333, 0.3797], ["Ga", 0.3333, 0.6667, 0.3797], ["Ga", 0.3333, 0.1667, 0.3797], ["Ga", 0.5, 0.5, 0.3797], ["Ga", 0.6667, 0.8333, 0.3797], ["Ga", 0.5, 0.0, 0.3797], ["Ga", 0.6667, 0.3333, 0.3797], ["Ga", 0.8333, 0.6667, 0.3797], ["Ga", 0.8333, 0.1667, 0.3797], ["N", 0.1667, 0.6667, 0.3659], ["N", 0.3333, 1.0, 0.3659], ["N", 0.1667, 0.1667, 0.3659], ["N", 0.3333, 0.5, 0.3659], ["N", 0.5, 0.8333, 0.3659], ["N", 0.5, 0.3333, 0.3659], ["N", 0.6667, 0.6667, 0.3659], ["N", 0.8333, 1.0, 0.3659], ["N", 0.6667, 0.1667, 0.3659], ["N", 0.8333, 0.5, 0.3659], ["N", 0.0, 0.8333, 0.3659], ["N", 1.0, 0.3333, 0.3659], ["H", 0.3333, 1.0, 0.344], ["H", 0.1667, 0.1667, 0.344], ["H", 0.3333, 0.5, 0.344], ["H", 0.5, 0.8333, 0.344], ["H", 0.6667, 0.6667, 0.344], ["H", 0.6667, 0.1667, 0.344], ["H", 0.8333, 0.5, 0.344], ["H", 0.0, 0.8333, 0.344], ["H", 1.0, 0.3333, 0.344], ["Ga", 0.998, 0.4994, 0.0028], ["Ga", 0.1684, 0.8336, 0.9986], ["Ga", 0.0038, 0.0022, 0.999], ["Ga", 0.1667, 0.3313, 0.0004], ["Ga", 0.3364, 0.6663, 0.9992], ["Ga", 0.3349, 0.1636, 0.9987], ["Ga", 0.4956, 0.4923, 0.0021], ["Ga", 0.6677, 0.8287, 0.9997], ["Ga", 0.4999, 0.9984, 0.9985], ["Ga", 0.6652, 0.3295, 0.0009], ["Ga", 0.8324, 0.6648, 0.0029], ["Ga", 0.8364, 0.1649, 0.9976], ["N", 0.1693, 0.6658, 0.0135], ["N", 0.3344, 0.9962, 0.0135], ["N", 0.1713, 0.166, 0.0142], ["N", 0.3324, 0.4998, 0.0137], ["N", 0.5031, 0.8323, 0.0126], ["N", 0.5005, 0.3294, 0.0145], ["N", 0.6659, 0.6642, 0.0143], ["N", 0.8319, 0.9954, 0.013], ["N", 0.6686, 0.1635, 0.0125], ["N", 0.8307, 0.4989, 0.0153], ["N", 0.0001, 0.8324, 0.0127], ["N", 0.9982, 0.3326, 0.014], ["Ga", 0.1678, 0.6673, 0.0555], ["Ga", 0.3338, 0.9998, 0.0552], ["Ga", 0.168, 0.1666, 0.0555], ["Ga", 0.3323, 0.5, 0.0557], ["Ga", 0.5005, 0.8337, 0.0552], ["Ga", 0.4995, 0.3319, 0.056], ["Ga", 0.6665, 0.6669, 0.0563], ["Ga", 0.8332, 0.9997, 0.0551], ["Ga", 0.6673, 0.1657, 0.055], ["Ga", 0.8325, 0.4995, 0.0568], ["Ga", 0.001, 0.8344, 0.0554], ["Ga", 0.9994, 0.3325, 0.0557], ["N", 0.0, 0.5, 0.0696], ["N", 0.1667, 0.8333, 0.0696], ["N", 0.0, 0.0, 0.0696], ["N", 0.1667, 0.3333, 0.0696], ["N", 0.3333, 0.6667, 0.0696], ["N", 0.3333, 0.1667, 0.0696], ["N", 0.5, 0.5, 0.0696], ["N", 0.6667, 0.8333, 0.0696], ["N", 0.5, 0.0, 0.0696], ["N", 0.6667, 0.3333, 0.0696], ["N", 0.8333, 0.6667, 0.0696], ["N", 0.8333, 0.1667, 0.0696], ["Ga", 0.0, 0.5, 0.1116], ["Ga", 0.1667, 0.8333, 0.1116], ["Ga", 0.0, 0.0, 0.1116], ["Ga", 0.1667, 0.3333, 0.1116], ["Ga", 0.3333, 0.6667, 0.1116], ["Ga", 0.3333, 0.1667, 0.1116], ["Ga", 0.5, 0.5, 0.1116], ["Ga", 0.6667, 0.8333, 0.1116], ["Ga", 0.5, 0.0, 0.1116], ["Ga", 0.6667, 0.3333, 0.1116], ["Ga", 0.8333, 0.6667, 0.1116], ["Ga", 0.8333, 0.1667, 0.1116], ["N", 0.1667, 0.6667, 0.1254], ["N", 0.3333, 1.0, 0.1254], ["N", 0.1667, 0.1667, 0.1254], ["N", 0.3333, 0.5, 0.1254], ["N", 0.5, 0.8333, 0.1254], ["N", 0.5, 0.3333, 0.1254], ["N", 0.6667, 0.6667, 0.1254], ["N", 0.8333, 1.0, 0.1254], ["N", 0.6667, 0.1667, 0.1254], ["N", 0.8333, 0.5, 0.1254], ["N", 0.0, 0.8333, 0.1254], ["N", 1.0, 0.3333, 0.1254], ["Ga", 0.1667, 0.6667, 0.1674], ["Ga", 0.3333, 1.0, 0.1674], ["Ga", 0.1667, 0.1667, 0.1674], ["Ga", 0.3333, 0.5, 0.1674], ["Ga", 0.5, 0.8333, 0.1674], ["Ga", 0.5, 0.3333, 0.1674], ["Ga", 0.6667, 0.6667, 0.1674], ["Ga", 0.8333, 1.0, 0.1674], ["Ga", 0.6667, 0.1667, 0.1674], ["Ga", 0.8333, 0.5, 0.1674], ["Ga", 0.0, 0.8333, 0.1674], ["Ga", 1.0, 0.3333, 0.1674], ["N", 0.0, 0.5, 0.1812], ["N", 0.1667, 0.8333, 0.1812], ["N", 0.0, 0.0, 0.1812], ["N", 0.1667, 0.3333, 0.1812], ["N", 0.3333, 0.6667, 0.1812], ["N", 0.3333, 0.1667, 0.1812], ["N", 0.5, 0.5, 0.1812], ["N", 0.6667, 0.8333, 0.1812], ["N", 0.5, 0.0, 0.1812], ["N", 0.6667, 0.3333, 0.1812], ["N", 0.8333, 0.6667, 0.1812], ["N", 0.8333, 0.1667, 0.1812], ["Ga", 0.0, 0.5, 0.2232], ["Ga", 0.1667, 0.8333, 0.2232], ["Ga", 0.0, 0.0, 0.2232], ["Ga", 0.1667, 0.3333, 0.2232], ["Ga", 0.3333, 0.6667, 0.2232], ["Ga", 0.3333, 0.1667, 0.2232], ["Ga", 0.5, 0.5, 0.2232], ["Ga", 0.6667, 0.8333, 0.2232], ["Ga", 0.5, 0.0, 0.2232], ["Ga", 0.6667, 0.3333, 0.2232], ["Ga", 0.8333, 0.6667, 0.2232], ["Ga", 0.8333, 0.1667, 0.2232], ["N", 0.1667, 0.6667, 0.237], ["N", 0.3333, 1.0, 0.237], ["N", 0.1667, 0.1667, 0.237], ["N", 0.3333, 0.5, 0.237], ["N", 0.5, 0.8333, 0.237], ["N", 0.5, 0.3333, 0.237], ["N", 0.6667, 0.6667, 0.237], ["N", 0.8333, 1.0, 0.237], ["N", 0.6667, 0.1667, 0.237], ["N", 0.8333, 0.5, 0.237], ["N", 0.0, 0.8333, 0.237], ["N", 1.0, 0.3333, 0.237], ["H", 0.3333, 1.0, 0.2589], ["H", 0.1667, 0.1667, 0.2589], ["H", 0.3333, 0.5, 0.2589], ["H", 0.5, 0.8333, 0.2589], ["H", 0.6667, 0.6667, 0.2589], ["H", 0.6667, 0.1667, 0.2589], ["H", 0.8333, 0.5, 0.2589], ["H", 0.0, 0.8333, 0.2589], ["H", 1.0, 0.3333, 0.2589], ["O", 0.5612, 0.2964, 0.9092], ["Si", 0.7327, 0.1336, 0.8845], ["O", 0.161, 0.3855, 0.875], ["Si", 0.4338, 0.558, 0.7476], ["O", 0.6791, 0.2125, 0.863], ["O", 0.3903, 0.6143, 0.7174], ["O", 0.2994, 0.8466, 0.8549], ["O", 0.8679, 0.3958, 0.694], ["O", 0.5062, 0.4976, 0.9632], ["O", 0.3038, 0.4084, 0.7568], ["Si", 0.0609, 0.8684, 0.7111], ["O", 0.0162, 0.0316, 0.9608], ["O", 0.8084, 0.7609, 0.8774], ["O", 0.7152, 0.6873, 0.6954], ["O", 0.7848, 0.6223, 0.9589], ["O", 0.1598, 0.3417, 0.6456], ["Si", 0.9382, 0.7191, 0.7957], ["O", 0.3192, 0.1679, 0.6431], ["O", 0.3341, 0.3134, 0.683], ["O", 0.2726, 0.7689, 0.8006], ["O", 0.4931, 0.2053, 0.7908], ["Hf", 0.9735, 0.9833, 0.778], ["Si", 0.0189, 0.1721, 0.9489], ["O", 0.645, 0.775, 0.957], ["Si", 0.6352, 0.6232, 0.948], ["O", 0.7244, 0.3688, 0.8182], ["Si", 0.8239, 0.4949, 0.9496], ["Hf", 0.4711, 0.5839, 0.8156], ["Si", 0.2645, 0.8606, 0.8876], ["Hf", 0.4678, 0.1248, 0.9304], ["O", 0.6091, 0.206, 0.7405], ["O", 0.2827, 0.4346, 0.8231], ["Si", 0.6447, 0.6937, 0.8852], ["O", 0.8708, 0.1606, 0.9594], ["Hf", 0.2003, 0.8228, 0.7687], ["O", 0.0011, 0.2895, 0.8313], ["Hf", 0.1408, 0.1325, 0.6772], ["O", 0.445, 0.7332, 0.8339], ["O", 0.6959, 0.9074, 0.6481], ["O", 0.702, 0.3492, 0.9616], ["O", 0.5611, 0.4727, 0.803], ["O", 0.0872, 0.8707, 0.7966], ["Si", 0.4691, 0.3045, 0.6618], ["Si", 0.9431, 0.1256, 0.8418], ["O", 0.765, 0.497, 0.7285], ["O", 0.6066, 0.0359, 0.9067], ["O", 0.3015, 0.2749, 0.8935], ["O", 0.4794, 0.284, 0.8437], ["Hf", 0.3336, 0.4908, 0.667], ["O", 0.0137, 0.706, 0.7067], ["O", 0.166, 0.1515, 0.7786], ["O", 0.222, 0.8553, 0.6402], ["O", 0.9928, 0.3489, 0.7357], ["O", 0.3772, 0.1601, 0.9615], ["Hf", 0.4953, 0.3768, 0.8802], ["Hf", 0.1755, 0.6725, 0.9387], ["O", 0.5946, 0.4134, 0.6888], ["Hf", 0.6582, 0.2667, 0.7016], ["O", 0.9214, 0.6654, 0.8288], ["O", 0.3812, 0.2221, 0.7425], ["O", 0.3434, 0.8091, 0.6942], ["Hf", 0.9105, 0.6622, 0.8699], ["Si", 0.2547, 0.2454, 0.7523], ["O", 0.5276, 0.0061, 0.6413], ["O", 0.5548, 0.5323, 0.736], ["O", 0.7174, 0.4807, 0.8671], ["Si", 0.3, 0.7328, 0.8324], ["O", 0.1478, 0.3161, 0.962], ["Si", 0.9373, 0.4237, 0.9004], ["O", 0.1744, 0.5248, 0.6883], ["Hf", 0.522, 0.8509, 0.9305], ["Hf", 0.3497, 0.9588, 0.67], ["O", 0.4721, 0.6543, 0.7754], ["Si", 0.4647, 0.1529, 0.758], ["Si", 0.5604, 0.3338, 0.8129], ["O", 0.9099, 0.0276, 0.8143], ["O", 0.6217, 0.5896, 0.9137], ["O", 0.1993, 0.983, 0.6917], ["O", 0.3255, 0.0136, 0.9006], ["O", 0.4668, 0.1658, 0.6825], ["O", 0.3452, 0.6889, 0.9586], ["O", 0.0966, 0.7549, 0.8937], ["O", 0.1492, 0.2078, 0.724], ["O", 0.067, 0.1268, 0.8612], ["O", 0.0041, 0.0155, 0.6447], ["Si", 0.2722, 0.6603, 0.71], ["O", 0.6035, 0.3109, 0.6419], ["O", 0.835, 0.7698, 0.7836], ["Si", 0.1517, 0.4224, 0.8415], ["O", 0.8199, 0.1818, 0.6414], ["O", 0.5167, 0.9945, 0.9584], ["O", 0.597, 0.7969, 0.8977], ["O", 0.0854, 0.9078, 0.7443], ["O", 0.0871, 0.5016, 0.9141], ["O", 0.8488, 0.2592, 0.9048], ["Si", 0.1448, 0.2391, 0.8873], ["Si", 0.9946, 0.2073, 0.7271], ["O", 0.92, 0.4558, 0.8661], ["O", 0.9772, 0.63, 0.7717], ["O", 0.8571, 0.506, 0.9154], ["O", 0.1672, 0.8186, 0.9599], ["O", 0.3726, 0.9859, 0.7562], ["O", 0.5403, 0.5779, 0.862], ["O", 0.9659, 0.9313, 0.6975], ["O", 0.4712, 0.4526, 0.6431], ["O", 0.6725, 0.0942, 0.6881], ["O", 0.9093, 0.073, 0.7477], ["Hf", 0.9602, 0.5291, 0.7319], ["O", 0.9765, 0.5379, 0.9638], ["Si", 0.68, 0.0473, 0.6561], ["Si", 0.7562, 0.3706, 0.8518], ["Si", 0.6634, 0.5426, 0.7123], ["O", 0.3348, 0.7905, 0.9096], ["O", 0.1853, 0.6607, 0.7381], ["O", 0.3784, 0.6436, 0.6411], ["O", 0.8318, 0.7144, 0.6403], ["Hf", 0.8205, 0.8358, 0.6669], ["O", 0.9825, 0.1895, 0.6907], ["Hf", 0.9875, 0.363, 0.6677], ["O", 0.0416, 0.1793, 0.9145], ["O", 0.9959, 0.4868, 0.639], ["O", 0.1677, 0.577, 0.8404], ["O", 0.8073, 0.0724, 0.8638]]}, "definitions": "The barrier for holes is the channel's valence edge less the insulator's, and that for electrons is the insulator's conduction edge less the channel's. By our own rule, the glass's valence edge passes over one filled level for every 20 anions, which in oxides usually puts it 0.2 to 0.7 eV under the highest, and with nitrogen can put it further. Its conduction edge passes over up to as many empty levels that are spread over fewer than ten atoms.", "run_times": ["r²SCAN and HSE06 on the channel's crystal (4 atoms): 11 s on 16 vCPUs (Intel Xeon).", "melt, quench and vibrations of the glass with PET-MAD, 6 runs (105 atoms): 2,410 to 2,754 s each on 4 vCPUs (AMD EPYC).", "r²SCAN relaxation of the glass in the DFT code, 6 runs (105 atoms): 123 to 707 s each on 16 vCPUs (AMD EPYC, Intel Xeon).", "levels of the glass in the DFT code, once with HSE06 and twice with dielectric-dependent PBE0, 6 runs (105 atoms): 325 to 522 s each on 16 vCPUs (AMD EPYC).", "melt and quench of the insulator on the channel with PET-MAD, 10 runs (291 atoms): 1,073 to 6,388 s each on 16 vCPUs (AMD EPYC, Intel Xeon).", "r²SCAN relaxation of the stack in the DFT code, 10 runs (381 atoms): 471 to 1,426 s each on 16 vCPUs (AMD EPYC, Intel Xeon)."]}